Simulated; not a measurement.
{"molecule": "Cu(OAc)", "what": "The cross section and rate for the ionisation of (acetato)copper by electrons, with its polarisability, in the gas", "formula": "C2H3CuO2", "ligands": {"OAc": "acetato"}, "about": "Each species is calculated as one molecule in vacuum, in its lowest form found. Molecules are chosen to fill series, and some have never been made.", "series": ["The ions of M(OAc), in the gas", "The ions of CuX, in the gas"], "method": {"structure": "The lowest form found of the neutral, a singlet, from starts that the learned potential OrbMol-v2 proposed. It was relaxed in ωB97X-D3(BJ), in PySCF.", "cross_section": "The binary-encounter-Bethe (BEB) model of Kim and Rudd (Phys. Rev. A 50, 3954), a formula with no fitted constant, on the binding and kinetic energies of Hartree–Fock orbitals from PySCF 2.15.1. Those are in def2-TZVP. The level with the largest share (96%) of the orbital that ωB97X-D3(BJ)'s ion lacks is moved to ωB97M-V's vertical ionisation energy, as is any that lies above that, and the others keep Hartree–Fock's energies, which are often too deep. The rates depend strongly on those levels, so they're rougher than the peak. It's the total over all the ions that a collision gives, but leaves out excitation followed by autoionisation. Orbitals of like energies are listed together. Atoms beyond Ne have that basis uncontracted, and SBKJC core potentials, after Huo and Kim (Chem. Phys. Lett. 319, 576). Ionisation from those cores is left out.", "on_G₀W₀'s_levels": "The same sum, on ωB97X-D3(BJ)'s orbitals in that basis, with their binding energies from PySCF's G₀W₀ (density-fitted, by analytic continuation), and with no level moved. Each estimates a band of the photoelectron spectrum, without spin–orbit coupling, though beyond about 20 eV a real band often breaks up into satellites. Levels that DFT puts deeper than 40 eV only keep DFT's energies, and are marked so. A level's make-up is Löwdin's, in the free atoms' orbitals.", "dipole_and_polarisability": "ωB97M-V without its VV10 term, in PySCF, with all electrons in x2c-TZVPPall and diffuse functions. The polarisability is the electronic part alone, from the dipole in small static fields."}, "checks_against_measurements": ["On 1 measured peak cross section of a transition metal's compound, BEB on Hartree–Fock's levels is off by 0.30 Å² (2.0%), but that is too few to judge. BEB on G₀W₀'s levels is off by 9.7%.", "The rates, and the cross sections away from the peak, aren't checked.", "On 23 measured first photoelectron bands of transition metals' compounds (mostly closed shells), G₀W₀ is off by a mean of 0.25 eV (2.6%) and at most 0.7 eV, which passes the limit of 5% that was set beforehand. Their deeper levels aren't checked.", "On 16 measured polarisabilities (of hydrides, halides, three metallocenes and OsO4), ωB97M-V is off by a mean of 0.31 Å³ (3.6%), which passes the limit of 6% that was set beforehand, as do its trends. It had no case like this one, so this counts as unchecked."], "doubts": ["Some of these results are doubtful; see the notes after them."], "vertical_ionisation_energy_eV": {"ωB97M-V": 8.93, "PBE0-D3(BJ)": 8.68, "r²SCAN-D4": 8.4, "B2GP-PLYP-D3(BJ)": 9.73, "CCSD(T)": 9.15}, "Hartree–Fock_orbitals_[binding_eV,kinetic_eV,electrons]": [[10.8, 115.9, 2, "moved to the ionisation energy"], [11.2, 71.1, 2], [11.8, 74.6, 2], [13.3, 192.0, 2], [13.4, 243.1, 2], [13.7, 239.4, 4], [14.0, 192.3, 2], [14.4, 93.5, 2], [14.7, 39.5, 2], [16.5, 41.8, 2], [17.3, 65.2, 2], [17.4, 55.8, 2], [19.6, 58.9, 2], [26.7, 38.5, 2], [34.7, 76.8, 2], [37.9, 67.3, 2], [92.1, 136.9, 6], [140.7, 71.9, 2], [306.9, 436.0, 4], [558.0, 794.4, 4]], "BEB_cross_section_Å²": {"10 eV": 0.0707, "12 eV": 0.267, "15 eV": 0.929, "20 eV": 2.68, "30 eV": 5.67, "50 eV": 8.69, "70 eV": 9.84, "100 eV": 10.3, "200 eV": 9.23, "500 eV": 6.15, "1000 eV": 3.96}, "its_peak": {"eV": 102, "Å²": 10.3}, "BEB_rate_coefficient_for_Maxwellian_electrons_m³_per_s": {"kT = 2 eV": {"value": 1.7e-16, "with_the_methods'_highest_and_lowest_ionisation_energies": [1.3e-16, 2.1e-16]}, "kT = 3 eV": {"value": 1.4e-15, "with_the_methods'_highest_and_lowest_ionisation_energies": [1.2e-15, 1.6e-15]}, "kT = 5 eV": {"value": 9.9e-15, "with_the_methods'_highest_and_lowest_ionisation_energies": [9.3e-15, 1e-14]}, "kT = 10 eV": {"value": 5.7e-14, "with_the_methods'_highest_and_lowest_ionisation_energies": [5.5e-14, 5.9e-14]}}, "on_G₀W₀'s_levels": {"G₀W₀_levels_[binding_eV,kinetic_eV,electrons,make-up]": [[8.9, 170.0, 2, "50% O 2p, 47% Cu 3d"], [10.0, 163.2, 2, "52% O 2p, 47% Cu 3d"], [10.1, 207.1, 2, "75% Cu 3d"], [10.3, 249.7, 4, "96% Cu 3d"], [11.0, 157.9, 2, "53% Cu 3d, 47% O 2p"], [11.2, 100.8, 2, "47% O 2p, 24% Cu 3d"], [11.3, 151.2, 2, "49% O 2p, 48% Cu 3d"], [13.4, 43.9, 2, "41% C 2p, 30% O 2p"], [14.0, 39.8, 2, "44% C 2p, 29% H 1s"], [15.4, 37.0, 2, "52% C 2p, 31% O 2p"], [15.6, 55.5, 4, "50% O 2p, 26% C 2p"], [17.7, 56.5, 2, "33% O 2p"], [23.6, 39.3, 2, "48% C 2s, 25% H 1s"], [29.4, 78.2, 2, "67% O 2s, 29% C 2p"], [32.4, 67.6, 2, "54% O 2s, 26% C 2s"], [78.5, 136.7, 6, "100% Cu 3p", "DFT's"], [122.3, 71.7, 2, "100% Cu 3s", "DFT's"], [280.9, 435.5, 4, "99% C 1s", "DFT's"], [522.1, 793.8, 4, "100% O 1s", "DFT's"]], "BEB_cross_section_Å²": {"10 eV": 0.0502, "12 eV": 0.457, "15 eV": 1.44, "20 eV": 3.68, "30 eV": 7.07, "50 eV": 10.4, "70 eV": 11.6, "100 eV": 12.0, "200 eV": 10.8, "500 eV": 7.2, "1000 eV": 4.64}, "its_peak": {"eV": 100, "Å²": 12.0}, "BEB_rate_coefficient_for_Maxwellian_electrons_m³_per_s": {"kT = 2 eV": 2.5e-16, "kT = 3 eV": 2e-15, "kT = 5 eV": 1.3e-14, "kT = 10 eV": 7.2e-14}, "agreement": "Its first level, at 8.94 eV, is within 1% of ωB97M-V's vertical ionisation energy. Its peak is 17% above that on Hartree–Fock's levels, and its rate at kT = 3 eV is 44% above theirs."}, "in_ωB97M-V": {"dipole_moment_D": 2.36, "mean_polarisability_Å³": 7.58}, "atoms_in_ωB97X-D3(BJ)_Å": "Cu 0.000 0.000 0.000; O 1.195 1.318 1.060; C 1.172 0.477 2.007; C 1.892 0.792 3.294; O 0.536 -0.614 1.902; H 2.217 -0.127 3.782; H 2.736 1.454 3.105; H 1.193 1.305 3.959", "notes_on_the_results": {"doubts": ["The double hybrid lies 0.80 eV outside the other functionals' range for the vertical ionisation energy. Either side may be wrong, as where one determinant describes a species badly."]}, "run_times": ["ωB97X-D3(BJ) relaxations of a neutral species, with its vibrations, and its single points in four functionals and with spin–orbit coupling, and its ions at that structure, its Hartree–Fock orbitals and its dipole in small fields, in PySCF (8 atoms): 1,061 s on 4 vCPUs (AMD EPYC).", "ωB97X-D3(BJ) single points of a neutral and its cation, with the neutral's Hartree–Fock orbitals and G0W0 levels, in PySCF (8 atoms): 88 s on 4 vCPUs (Intel Xeon)."]}